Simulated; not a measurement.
{"formula": "CaVO3", "space_group": "P-1", "property": "vacancy", "of": {"defect": "Ca vacancy", "charge": 0}, "method": {"name": "r²SCAN+U (U = 1 eV on V) supercell, relaxed in a fixed cell", "program": "dft", "known_error": ""}, "notes": ["Only the neutral defect was calculated, though in a crystal with a gap a charged one may cost less.", "The remaining notes are on the crystal's structure and ground state.", "r²SCAN+U can choose the wrong magnetic order, or give one to a crystal that really has none.", "A U can give moments to a compound with one d electron that really has none, as it does the metal SrVO₃, and VO₂, whose ions really pair."], "caution": "Some of these results are doubtful; see the notes after them.", "structure": {"cell": {"a": 5.226, "b": 5.306, "c": 5.38, "alpha": 119.33, "beta": 119.14, "gamma": 90.13}, "sites": [["Ca", "2i", 0.2472, 0.7602, 0.5033], ["V", "1a", 0, 0, 0], ["V", "1e", 0.5, 0.5, 0], ["O", "2i", 0.2311, 0.2106, 0.4999], ["O", "2i", 0.2317, 0.3303, 0.048], ["O", "2i", 0.2857, 0.7992, 0.9842]], "relaxed_in": "r²SCAN+U (U = 1 eV on V)", "starting_structure": "a calculated one from the Alexandria database"}, "values": {"formation_energy_with_its_atom_put_in_its_element_eV": null, "element_as": null, "change_of_net_moment_muB": null}, "ground_state": {"method": "r²SCAN+U", "program": "dft", "energy_above_hull_meV_per_atom": 11, "magnetic_order": "antiferromagnetic"}, "notes_on_the_results": {"notes": ["Those differ slightly, which adds to the error of any difference between the runs, and can by itself fail a check.", "Its energy isn't settled. The crystal itself has a lower form, into which the defect lets it relax. With the atom put back, the supercell of 80 atoms relaxes to 6 meV per atom under the crystal, or 0.46 eV in all. There O has moved furthest, by 0.33 Å, and to within 0.1 Å the space group is P-1. In a supercell of 80 atoms that repeats every 10.5 Å, the calculation gave 6.14 eV for the vacancy, against fcc Ca (space group Fm-3m). The vacancy is set against the supercell relaxed without it, which lies 0.46 eV under the undistorted crystal. A lone vacancy's energy in this crystal may be very different, so nothing here counts as a value. A learned potential (PET-OMat) finds the crystal itself ready to distort, as DFT does, so DFT started from the undistorted crystal. There was no general search for other minima, and one may be lower. Two further starting structures for DFT had a new bond between two of the vacancy's anions. Those gave no clearly lower form.", "The remaining notes are on the crystal's structure and ground state.", "The crystal lies 11 meV per atom above another structure of this formula, one from the Materials Project in space group P2_1/c."]}, "run_times": {"this_property": ["The learned potential PET-OMat, relaxations of a supercell with a vacancy (79 atoms, 1 defect position): 68 s on 16 vCPUs (AMD EPYC).", "r²SCAN+U relaxation in a fixed cell, 11 runs (3×3×3 k-mesh, spin-polarised): from 6.0 min (80 atoms, 7 steps) to 30 min (79 atoms, 20 steps) on 16 vCPUs (AMD EPYC), summing to 2.6 h.", "r²SCAN+U single point, 6 runs (spin-polarised): from 17 s (20 atoms, 108 k-points) to 5.7 min (79 atoms, 48 k-points) on 16 vCPUs (AMD EPYC), summing to 18 min.", "r²SCAN+U single point (80 atoms, 48 k-points, spin-polarised): 26 min on 16 vCPUs (AMD EPYC).", "Together these used 53 vCPU-hours.", "Its runs, timed or not, include those on the perfect crystal, but not any shared ones behind its element's energy."]}}